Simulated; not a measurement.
{"material": "LaC₂ on 4H-SiC(0001)", "family": "contacts to silicon carbide", "design": {"semiconductor": "4H-SiC", "face": "(0001)", "contact": "LaC2"}, "name": "LaC₂ on 4H-SiC(0001)", "semiconductor": "4H-SiC", "semiconductor_face": "(0001)", "contact": "LaC2", "contact_structure": "relaxed from COD 4124622", "contact_space_group": "I4/mmm", "spin": "none, so any magnetic order is left out", "terminating_element": null, "segregated_element": null, "method": "Periodic cells of alternating semiconductor and contact, each with two interfaces and its own orientation of the contact, which takes the strain. The learned potential PET-MAD chose each cell's endings and arrangement. Our DFT code then relaxed all but the semiconductor's middle in r²SCAN (PAW, 480 eV). A barrier joins r²SCAN's Fermi level to the bulk's HSE06 band edges through the electrostatic potential in that middle, with spin–orbit coupling in the valence edge. It is the named face's, and the interface energy is the mean of that face's and the opposite one's. The interface energy is against the bulk semiconductor and the strained contact, whose strain energy is the learned potential's, at the chemical potentials given, which are in the middle of any range that is left free, and against the pure element for any added atoms. That with no reservoir has each cell at the potentials that favour it least, of those that the two crystals allow. A relaxation has settled once its forces are under 0.12 eV/Å and the next step promises under 0.03 eV, or once they are under 0.35 eV/Å and two steps have gained under 0.03 eV.", "check_against_measurements": {"summary": "This method failed its comparison with measurements on such contacts. Against 8 published barriers of cleanly laid or reacted contacts on bare 6H-SiC, it was 0.39 eV off (root mean square), and 0.18 eV too high on average. Seven more, on oxygen-covered 3C-SiC, were 0.71 eV too low. Over all 15, the difference between two contacts was 0.51 eV off, which is worse than the 0.41 eV of predicting none, and had the right sign in only 12 of 23 pairs that differ by 0.2 eV or more. Most compounds, and interface energies, are unchecked. The calculated gaps are 0.11 to 0.14 eV under the measured ones in Hara's thesis (Kyoto University). So these values are this method's, and aren't known to be a real contact's.", "properties": {}}, "notes": ["on this polar face the barrier is rough, as the potential's slope in the semiconductor's middle is followed in a straight line to the face", "every interface is clean and at 0 K; the search lets the outer 3 to 4 Å of each crystal mix, which for a reactive metal can take up most or all of the contact, as that may be only 11 Å thick", "the search is short and can miss the lowest arrangement, and the barriers have no image lowering or band bending", "the k-mesh is shifted to leave out the zone's centre, so states at a band's very edge aren't sampled; a negative barrier means that the Fermi level lies in the band, and its size is rough", "VASP supplied the band edges' small steps from the k-mesh to the true extrema, and the spin–orbit shift", "the search could add or remove outer atoms, so the element that meets the contact needn't be the one that usually ends this face"], "electron_barrier_eV": 1.19, "hole_barrier_eV": 1.95, "hse06_band_gap_eV": 3.14, "interface_energy_J_per_m2": 1.76, "interface_energy_with_no_reservoir_J_per_m2": 1.97, "values_are": "means over the cells", "cells_without_a_result": 0, "barrier_standard_error_eV": 0.38, "barrier_standard_error_is": "from these cells' scatter", "chemical_potentials_against_the_elements_eV": {"Si": -0.41, "C": -0.3, "La": -0.6}, "cells": [{"contact_face": "(001)", "contact_strains_percent": [-1.0, -4.7], "area_angstrom2": 73.7, "formula": "C118La20Si82", "electron_barrier_eV": 1.24, "hole_barrier_eV": 1.9, "interface_energy_J_per_m2": 1.7, "rough_electron_barrier_at_the_opposite_face_eV": 1.61, "k_mesh": [6, 2, 1], "largest_force_eV_per_angstrom": 0.065, "relaxation_settled": true, "thickest_mixed_layer_angstrom": 0.0, "contact_atoms": 57, "contact_atoms_over_3.6_angstrom_from_the_semiconductors": 31, "structure_from_the_learned_potential": {"lattice_angstrom": [[0.0, 5.327, 0.0], [-13.841, -2.664, 0.0], [-4.892, -0.783, 35.908]], "species": ["C", "C", "C", "C", "C", "La", "La", "La", "La", "La", "C", "C", "C", "C", "C", "C", "C", "C", "C", "C", "C", "C", "C", "Si", "Si", "Si", "Si", "Si", "Si", "Si", "Si", "Si", "C", "C", "C", "C", "C", "C", "C", "C", "C", "Si", "Si", "Si", "Si", "Si", "Si", "Si", "Si", "Si", "C", "C", "C", "C", "C", "C", "C", "C", "C", "Si", "Si", "Si", "Si", "Si", "Si", "Si", "Si", "Si", "C", "C", "C", "C", "C", "C", "C", "C", "C", "Si", "Si", "Si", "Si", "Si", "Si", "Si", "Si", "Si", "C", "C", "C", "C", "C", "C", "C", "C", "C", "Si", "Si", "Si", "Si", "Si", "Si", "Si", "Si", "Si", "C", "C", "C", "C", "C", "C", "C", "C", "C", "Si", "Si", "Si", "Si", "Si", "Si", "Si", "Si", "Si", "C", "C", "C", "C", "C", "C", "C", "C", "C", "Si", "Si", "Si", "Si", "Si", "Si", "Si", "Si", "Si", "C", "C", "C", "C", "C", "C", "C", "C", "C", "Si", "Si", "Si", "Si", "Si", "Si", "Si", "Si", "Si", "C", "C", "C", "C", "C", "C", "C", "C", "C", "Si", "Si", "Si", "Si", "Si", "Si", "Si", "Si", "Si", "Si", "C", "C", "C", "C", "La", "La", "La", "La", "La", "C", "C", "C", "C", "C", "C", "C", "C", "C", "La", "La", "La", "La", "La", "C", "C", "C", "C", "C", "C", "C", "C", "C", "C", "La", "La", "La", "La", "La", "C", "C", "C", "C", "C"], "cartesian_positions_angstrom": [[-13.852, -0.227, -13.648], [-11.034, 2.689, -13.119], [-2.824, 0.032, -13.098], [-8.441, 0.03, -13.022], [-5.437, 2.692, -13.01], [-0.01, 0.053, -13.022], [-2.35, 2.694, -12.913], [-11.509, 0.023, -12.962], [-5.558, 0.03, -12.907], [-8.314, 2.694, -12.914], [-2.949, 0.02, -11.821], [-10.916, 2.678, -11.839], [-8.864, 0.014, -11.815], [-4.997, 2.679, -11.809], [-9.199, 0.004, -10.443], [-4.644, 2.67, -10.441], [-3.075, 0.002, -10.418], [-10.769, 2.664, -10.437], [-1.552, 2.663, -10.375], [-12.292, -0.002, -10.393], [-6.15, -0.004, -10.361], [-7.695, 2.66, -10.367], [-13.845, -2.668, -10.382], [-13.841, -0.892, -9.861], [-1.457, 4.395, -9.775], [-12.388, 1.729, -9.785], [-6.231, 1.729, -9.751], [-7.616, -0.936, -9.751], [-3.018, 1.818, -9.743], [-10.827, -0.847, -9.757], [-4.67, -0.852, -9.732], [-9.175, 1.811, -9.738], [-13.84, -0.884, -7.894], [-3.096, 1.772, -7.876], [-10.747, -0.893, -7.886], [-4.602, 4.432, -7.87], [-1.545, 4.443, -7.873], [-12.296, 1.777, -7.88], [-9.242, 1.768, -7.874], [-6.153, 1.777, -7.864], [-7.691, -0.888, -7.864], [-12.317, -1.775, -7.263], [-1.522, 0.891, -7.26], [-13.84, 0.88, -7.256], [-3.063, 3.551, -7.24], [-10.779, 0.886, -7.244], [-4.62, 0.887, -7.236], [-6.152, 3.548, -7.234], [-9.224, 3.55, -7.239], [-7.691, 0.884, -7.236], [-1.54, 0.89, -5.355], [-12.301, -1.774, -5.358], [-13.841, 0.89, -5.353], [-9.228, -1.78, -5.348], [-10.766, 0.884, -5.35], [-6.15, 3.552, -5.344], [-7.691, 0.889, -5.346], [-3.076, 3.549, -5.348], [-4.614, 0.885, -5.346], [-13.841, -0.886, -4.732], [-10.769, -0.891, -4.726], [-12.306, 1.777, -4.73], [-7.691, -0.889, -4.723], [-9.231, 1.773, -4.723], [-4.611, 4.437, -4.722], [-6.151, 1.775, -4.723], [-1.535, 4.441, -4.73], [-3.072, 1.774, -4.725], [-13.841, -0.888, -2.836], [-10.765, -0.888, -2.836], [-12.303, 1.776, -2.836], [-7.69, -0.888, -2.836], [-9.227, 1.776, -2.836], [-4.614, 4.44, -2.836], [-6.152, 1.776, -2.836], [-1.538, 4.44, -2.836], [-3.076, 1.776, -2.836], [-12.303, 0.0, -2.205], [-9.227, 0.0, -2.205], [-10.765, 2.664, -2.205], [-6.152, 0.0, -2.205], [-7.69, 2.664, -2.205], [-3.076, 0.0, -2.205], [-4.614, 2.664, -2.205], [0.0, 0.0, -2.205], [-1.538, 2.664, -2.205], [-12.303, 0.0, -0.312], [-9.227, 0.0, -0.312], [-10.765, 2.664, -0.312], [-6.152, 0.0, -0.312], [-7.69, 2.664, -0.312], [-3.076, 0.0, -0.312], [-4.614, 2.664, -0.312], [0.0, 0.0, -0.312], [-1.538, 2.664, -0.312], [-13.841, -0.888, 0.312], [-10.765, -0.888, 0.312], [-12.303, 1.776, 0.312], [-7.69, -0.888, 0.312], [-9.227, 1.776, 0.312], [-4.614, 4.44, 0.312], [-6.152, 1.776, 0.312], [-1.538, 4.44, 0.312], [-3.076, 1.776, 0.312], [-13.841, -0.888, 2.199], [-10.765, -0.888, 2.199], [-12.303, 1.776, 2.199], [-7.69, -0.888, 2.199], [-9.227, 1.776, 2.199], [-4.614, 4.44, 2.199], [-6.152, 1.776, 2.199], [-1.538, 4.44, 2.199], [-3.076, 1.776, 2.199], [-1.538, 0.888, 2.83], [-12.303, -1.776, 2.83], [-13.841, 0.888, 2.83], [-9.227, -1.776, 2.83], [-10.765, 0.888, 2.83], [-6.152, 3.552, 2.83], [-7.69, 0.888, 2.83], [-3.076, 3.552, 2.83], [-4.614, 0.888, 2.83], [-1.539, 0.896, 4.73], [-12.3, -1.779, 4.732], [-13.838, 0.895, 4.73], [-9.232, -1.773, 4.73], [-10.767, 0.881, 4.733], [-6.148, 3.555, 4.729], [-7.69, 0.902, 4.728], [-3.077, 3.549, 4.731], [-4.611, 0.881, 4.733], [-13.834, -0.881, 5.339], [-10.769, -0.895, 5.363], [-12.296, 1.774, 5.356], [-7.69, -0.875, 5.326], [-9.239, 1.778, 5.345], [-4.609, 4.432, 5.361], [-6.14, 1.779, 5.344], [-1.543, 4.447, 5.338], [-3.082, 1.774, 5.354], [-13.826, -0.875, 7.224], [-1.55, 4.452, 7.223], [-7.69, -0.867, 7.201], [-6.131, 1.779, 7.242], [-9.247, 1.778, 7.244], [-3.087, 1.774, 7.261], [-12.29, 1.775, 7.264], [-10.771, -0.9, 7.279], [-4.608, 4.427, 7.277], [-7.69, 2.68, 7.779], [-13.843, -2.657, 7.824], [-1.534, 2.67, 7.821], [-6.153, -0.003, 7.854], [-9.226, -0.004, 7.859], [-3.078, 0.004, 7.898], [-12.299, 0.005, 7.902], [-4.606, 2.659, 7.926], [-10.772, 2.66, 7.929], [-7.692, 2.703, 9.612], [-1.522, 2.667, 9.678], [-0.013, 0.004, 9.684], [-6.155, -0.003, 9.745], [-9.226, -0.002, 9.755], [-3.088, 0.013, 9.838], [-12.29, 0.013, 9.845], [-4.594, 2.659, 9.957], [-10.787, 2.66, 9.96], [-7.688, -0.903, 10.398], [-1.508, 4.413, 10.343], [-0.03, 1.752, 10.35], [-6.247, 1.772, 10.33], [-9.138, 1.775, 10.336], [-2.944, 1.787, 10.469], [-12.43, 1.789, 10.476], [-4.647, -0.843, 10.478], [-10.732, -0.844, 10.486], [-7.697, 1.871, 12.292], [-13.025, 1.845, 12.305], [-2.336, 1.844, 12.296], [-4.82, -0.728, 12.347], [-10.569, -0.74, 12.366], [-4.876, 1.943, 13.245], [-10.488, 1.93, 13.324], [-13.295, -0.785, 13.342], [-2.087, 4.547, 13.329], [-7.676, -0.783, 13.544], [-2.236, 1.876, 13.614], [-13.123, 1.872, 13.622], [-4.87, -0.722, 13.656], [-10.485, -0.732, 13.671], [-13.273, -0.787, 15.906], [-10.407, 1.909, 15.874], [-4.985, 1.919, 15.787], [-2.101, 4.542, 15.883], [-7.68, -0.763, 16.037], [-2.165, 1.886, 16.408], [-13.19, 1.886, 16.458], [-7.699, 1.904, 16.63], [-4.907, -0.75, 16.384], [-10.453, -0.756, 16.483], [-13.234, -0.775, 17.196], [-10.435, 1.906, 17.173], [-4.945, 1.904, 17.076], [-2.127, 4.551, 17.174], [-7.683, -0.762, 17.333], [-2.146, 1.891, 19.05], [-13.209, 1.895, 19.103], [-7.707, 1.902, 19.148], [-4.896, -0.771, 18.999], [-10.476, -0.761, 19.123], [-4.923, 1.869, 19.76], [-2.117, 4.559, 19.74], [-10.45, 1.904, 19.753], [-7.704, -0.76, 19.852], [-13.219, -0.764, 19.769], [-2.128, 1.906, 20.333], [-13.172, 1.903, 20.398], [-7.706, 1.913, 20.434], [-4.912, -0.832, 20.272], [-10.499, -0.758, 20.415]]}, "structure_relaxed_in_r2scan": {"lattice_angstrom": [[0.0, 5.327, 0.0], [-13.841, -2.664, 0.0], [-4.901, -0.749, 35.965]], "species": ["C", "C", "C", "C", "C", "La", "La", "La", "La", "La", "C", "C", "C", "C", "C", "C", "C", "C", "C", "C", "C", "C", "C", "Si", "Si", "Si", "Si", "Si", "Si", "Si", "Si", "Si", "C", "C", "C", "C", "C", "C", "C", "C", "C", "Si", "Si", "Si", "Si", "Si", "Si", "Si", "Si", "Si", "C", "C", "C", "C", "C", "C", "C", "C", "C", "Si", "Si", "Si", "Si", "Si", "Si", "Si", "Si", "Si", "C", "C", "C", "C", "C", "C", "C", "C", "C", "Si", "Si", "Si", "Si", "Si", "Si", "Si", "Si", "Si", "C", "C", "C", "C", "C", "C", "C", "C", "C", "Si", "Si", "Si", "Si", "Si", "Si", "Si", "Si", "Si", "C", "C", "C", "C", "C", "C", "C", "C", "C", "Si", "Si", "Si", "Si", "Si", "Si", "Si", "Si", "Si", "C", "C", "C", "C", "C", "C", "C", "C", "C", "Si", "Si", "Si", "Si", "Si", "Si", "Si", "Si", "Si", "C", "C", "C", "C", "C", "C", "C", "C", "C", "Si", "Si", "Si", "Si", "Si", "Si", "Si", "Si", "Si", "C", "C", "C", "C", "C", "C", "C", "C", "C", "Si", "Si", "Si", "Si", "Si", "Si", "Si", "Si", "Si", "Si", "C", "C", "C", "C", "La", "La", "La", "La", "La", "C", "C", "C", "C", "C", "C", "C", "C", "C", "La", "La", "La", "La", "La", "C", "C", "C", "C", "C", "C", "C", "C", "C", "C", "La", "La", "La", "La", "La", "C", "C", "C", "C", "C"], "cartesian_positions_angstrom": [[-13.85, -0.389, -13.701], [-11.036, 2.649, -13.087], [-2.811, -0.015, -13.064], [-8.466, -0.016, -13.015], [-5.421, 2.647, -12.997], [0.007, -0.041, -13.034], [-2.332, 2.653, -12.972], [-11.505, -0.011, -13.047], [-5.566, -0.013, -12.959], [-8.288, 2.652, -12.99], [-2.947, 0.006, -11.794], [-10.901, 2.669, -11.815], [-8.851, -0.0, -11.797], [-5.004, 2.663, -11.79], [-9.192, 0.01, -10.427], [-4.649, 2.675, -10.422], [-3.076, 0.013, -10.392], [-10.767, 2.675, -10.411], [-1.552, 2.681, -10.393], [-12.288, 0.016, -10.418], [-6.148, 0.003, -10.367], [-7.696, 2.667, -10.375], [-13.844, -2.659, -10.387], [-13.839, -0.883, -9.866], [-1.453, 4.404, -9.769], [-12.387, 1.737, -9.783], [-6.238, 1.731, -9.75], [-7.609, -0.935, -9.753], [-3.011, 1.832, -9.748], [-10.832, -0.834, -9.764], [-4.672, -0.841, -9.731], [-9.174, 1.822, -9.74], [-13.84, -0.875, -7.897], [-3.096, 1.777, -7.877], [-10.748, -0.888, -7.888], [-4.601, 4.434, -7.866], [-1.545, 4.45, -7.87], [-12.296, 1.784, -7.878], [-9.242, 1.771, -7.873], [-6.151, 1.782, -7.861], [-7.693, -0.883, -7.862], [-12.319, -1.768, -7.263], [-1.52, 0.897, -7.259], [-13.84, 0.886, -7.255], [-3.061, 3.557, -7.237], [-10.781, 0.891, -7.244], [-4.618, 0.892, -7.235], [-6.154, 3.552, -7.233], [-9.226, 3.555, -7.24], [-7.692, 0.888, -7.236], [-1.54, 0.894, -5.354], [-12.301, -1.771, -5.356], [-13.841, 0.894, -5.352], [-9.229, -1.777, -5.348], [-10.766, 0.886, -5.349], [-6.15, 3.555, -5.344], [-7.693, 0.891, -5.346], [-3.076, 3.551, -5.346], [-4.614, 0.887, -5.345], [-13.84, -0.882, -4.732], [-10.769, -0.888, -4.726], [-12.305, 1.78, -4.73], [-7.692, -0.887, -4.724], [-9.232, 1.776, -4.723], [-4.611, 4.44, -4.722], [-6.152, 1.776, -4.723], [-1.535, 4.444, -4.729], [-3.072, 1.776, -4.724], [-13.841, -0.888, -2.836], [-10.765, -0.888, -2.836], [-12.303, 1.776, -2.836], [-7.69, -0.888, -2.836], [-9.227, 1.776, -2.836], [-4.614, 4.44, -2.836], [-6.152, 1.776, -2.836], [-1.538, 4.44, -2.836], [-3.076, 1.776, -2.836], [-12.303, 0.0, -2.205], [-9.227, 0.0, -2.205], [-10.765, 2.664, -2.205], [-6.152, 0.0, -2.205], [-7.69, 2.664, -2.205], [-3.076, 0.0, -2.205], [-4.614, 2.664, -2.205], [0.0, 0.0, -2.205], [-1.538, 2.664, -2.205], [-12.303, 0.0, -0.312], [-9.227, 0.0, -0.312], [-10.765, 2.664, -0.312], [-6.152, 0.0, -0.312], [-7.69, 2.664, -0.312], [-3.076, 0.0, -0.312], [-4.614, 2.664, -0.312], [0.0, 0.0, -0.312], [-1.538, 2.664, -0.312], [-13.841, -0.888, 0.312], [-10.765, -0.888, 0.312], [-12.303, 1.776, 0.312], [-7.69, -0.888, 0.312], [-9.227, 1.776, 0.312], [-4.614, 4.44, 0.312], [-6.152, 1.776, 0.312], [-1.538, 4.44, 0.312], [-3.076, 1.776, 0.312], [-13.841, -0.888, 2.199], [-10.765, -0.888, 2.199], [-12.303, 1.776, 2.199], [-7.69, -0.888, 2.199], [-9.227, 1.776, 2.199], [-4.614, 4.44, 2.199], [-6.152, 1.776, 2.199], [-1.538, 4.44, 2.199], [-3.076, 1.776, 2.199], [-1.538, 0.888, 2.83], [-12.303, -1.776, 2.83], [-13.841, 0.888, 2.83], [-9.227, -1.776, 2.83], [-10.765, 0.888, 2.83], [-6.152, 3.552, 2.83], [-7.69, 0.888, 2.83], [-3.076, 3.552, 2.83], [-4.614, 0.888, 2.83], [-1.539, 0.895, 4.726], [-12.3, -1.78, 4.727], [-13.839, 0.895, 4.726], [-9.23, -1.773, 4.726], [-10.766, 0.879, 4.729], [-6.149, 3.554, 4.726], [-7.69, 0.9, 4.724], [-3.078, 3.548, 4.726], [-4.613, 0.879, 4.728], [-13.833, -0.881, 5.338], [-10.769, -0.897, 5.362], [-12.295, 1.772, 5.354], [-7.69, -0.875, 5.33], [-9.239, 1.778, 5.346], [-4.61, 4.43, 5.36], [-6.141, 1.778, 5.345], [-1.544, 4.446, 5.337], [-3.083, 1.772, 5.352], [-13.828, -0.878, 7.218], [-1.547, 4.449, 7.217], [-7.691, -0.867, 7.202], [-6.135, 1.777, 7.236], [-9.246, 1.777, 7.238], [-3.085, 1.77, 7.254], [-12.292, 1.77, 7.257], [-10.771, -0.901, 7.274], [-4.607, 4.426, 7.272], [-7.691, 2.681, 7.786], [-13.843, -2.659, 7.823], [-1.532, 2.667, 7.821], [-6.153, -0.004, 7.862], [-9.228, -0.003, 7.866], [-3.074, -0.001, 7.898], [-12.302, -0.0, 7.904], [-4.608, 2.655, 7.919], [-10.771, 2.657, 7.924], [-7.692, 2.707, 9.613], [-1.522, 2.66, 9.668], [-0.008, -0.001, 9.672], [-6.151, -0.003, 9.744], [-9.23, -0.002, 9.751], [-3.074, 0.001, 9.837], [-12.299, 0.003, 9.846], [-4.6, 2.653, 9.946], [-10.779, 2.657, 9.955], [-7.69, -0.9, 10.438], [-1.482, 4.399, 10.369], [-0.048, 1.737, 10.384], [-6.253, 1.766, 10.336], [-9.132, 1.767, 10.345], [-2.945, 1.782, 10.448], [-12.428, 1.783, 10.457], [-4.645, -0.846, 10.468], [-10.73, -0.846, 10.488], [-7.696, 1.773, 12.283], [-13.043, 1.834, 12.298], [-2.326, 1.834, 12.284], [-4.79, -0.755, 12.348], [-10.583, -0.764, 12.386], [-4.884, 1.922, 13.286], [-10.486, 1.911, 13.369], [-13.278, -0.781, 13.393], [-2.101, 4.555, 13.357], [-7.698, -0.868, 13.599], [-2.201, 1.899, 13.597], [-13.152, 1.893, 13.612], [-4.907, -0.745, 13.651], [-10.483, -0.755, 13.693], [-13.273, -0.759, 15.954], [-10.399, 1.897, 15.902], [-4.983, 1.897, 15.78], [-2.124, 4.567, 15.901], [-7.678, -0.763, 16.103], [-2.193, 1.9, 16.404], [-13.197, 1.907, 16.483], [-7.671, 1.895, 16.695], [-4.916, -0.76, 16.364], [-10.452, -0.76, 16.5], [-13.243, -0.762, 17.243], [-10.43, 1.9, 17.199], [-4.938, 1.894, 17.076], [-2.122, 4.557, 17.191], [-7.685, -0.758, 17.396], [-2.157, 1.885, 19.047], [-13.191, 1.904, 19.105], [-7.692, 1.904, 19.177], [-4.889, -0.78, 19.018], [-10.468, -0.752, 19.137], [-4.922, 1.848, 19.749], [-2.098, 4.553, 19.763], [-10.467, 1.903, 19.792], [-7.718, -0.763, 19.904], [-13.204, -0.768, 19.826], [-2.112, 1.905, 20.336], [-13.19, 1.89, 20.409], [-7.725, 1.924, 20.467], [-4.892, -0.876, 20.291], [-10.483, -0.764, 20.439]]}}, {"contact_face": "(112)", "contact_strains_percent": [-4.7, -5.0], "area_angstrom2": 65.5, "formula": "C106La20Si72", "electron_barrier_eV": 0.51, "hole_barrier_eV": 2.63, "interface_energy_J_per_m2": 1.85, "rough_electron_barrier_at_the_opposite_face_eV": 1.83, "k_mesh": [6, 2, 1], "largest_force_eV_per_angstrom": 0.17, "relaxation_settled": true, "thickest_mixed_layer_angstrom": 0.0, "contact_atoms": 54, "contact_atoms_over_3.6_angstrom_from_the_semiconductors": 35, "structure_from_the_learned_potential": {"lattice_angstrom": [[0.0, 5.327, 0.0], [-12.303, 0.0, 0.0], [2.294, -0.915, 37.438]], "species": ["C", "C", "La", "La", "La", "C", "C", "C", "C", "C", "C", "La", "La", "La", "La", "C", "C", "C", "C", "C", "C", "C", "C", "C", "C", "Si", "Si", "Si", "Si", "Si", "Si", "Si", "Si", "C", "C", "C", "C", "C", "C", "C", "C", "Si", "Si", "Si", "Si", "Si", "Si", "Si", "Si", "C", "C", "C", "C", "C", "C", "C", "C", "Si", "Si", "Si", "Si", "Si", "Si", "Si", "Si", "C", "C", "C", "C", "C", "C", "C", "C", "Si", "Si", "Si", "Si", "Si", "Si", "Si", "Si", "C", "C", "C", "C", "C", "C", "C", "C", "Si", "Si", "Si", "Si", "Si", "Si", "Si", "Si", "C", "C", "C", "C", "C", "C", "C", "C", "Si", "Si", "Si", "Si", "Si", "Si", "Si", "Si", "C", "C", "C", "C", "C", "C", "C", "C", "Si", "Si", "Si", "Si", "Si", "Si", "Si", "Si", "C", "C", "C", "C", "C", "C", "C", "C", "Si", "Si", "Si", "Si", "Si", "Si", "Si", "Si", "Si", "C", "C", "C", "C", "C", "C", "C", "C", "Si", "Si", "Si", "Si", "Si", "Si", "Si", "La", "C", "C", "C", "La", "La", "La", "C", "C", "C", "C", "C", "C", "C", "La", "La", "La", "C", "C", "C", "C", "C", "La", "La", "La", "C", "C", "C", "C", "C", "C", "La", "La", "La", "C", "C", "C"], "cartesian_positions_angstrom": [[-10.425, 2.822, -15.592], [-6.31, 2.875, -15.554], [-2.717, 0.212, -15.43], [-10.895, 0.174, -15.341], [-6.814, 0.216, -15.27], [-7.222, 2.87, -14.638], [-11.229, 2.865, -14.587], [-2.684, 2.707, -14.432], [-2.552, 3.681, -13.563], [-9.429, 0.037, -13.106], [-5.317, 0.396, -12.974], [-5.138, 3.051, -12.832], [-9.031, 2.699, -12.849], [-0.121, 3.536, -12.394], [-2.36, 0.85, -12.301], [-9.304, 0.018, -11.844], [-5.787, 0.215, -11.803], [-7.671, 2.665, -10.489], [-6.111, 0.024, -10.448], [-10.769, 2.654, -10.477], [-9.23, 0.008, -10.436], [-0.064, 5.285, -10.451], [-1.548, 2.611, -10.376], [-4.59, 2.665, -10.349], [-3.096, 0.008, -10.239], [-7.668, 4.39, -9.834], [-12.3, 1.719, -9.812], [-10.829, 4.405, -9.802], [-6.148, 1.846, -9.773], [-9.226, 1.839, -9.794], [-1.574, 4.395, -9.738], [-4.552, 4.407, -9.714], [-3.098, 1.8, -9.66], [-7.683, 4.448, -7.934], [-10.769, 4.438, -7.91], [-9.225, 1.777, -7.907], [-6.16, 1.776, -7.88], [-12.295, 1.762, -7.894], [-4.63, 4.439, -7.836], [-1.534, 4.427, -7.846], [-3.076, 1.783, -7.797], [-9.227, 3.556, -7.278], [-7.692, 0.888, -7.265], [-10.765, 0.885, -7.264], [-6.161, 3.549, -7.241], [-12.299, 3.535, -7.252], [-1.525, 0.881, -7.232], [-4.623, 0.89, -7.22], [-3.076, 3.56, -7.201], [-12.296, 3.547, -5.354], [-1.531, 0.887, -5.339], [-9.224, 3.551, -5.374], [-10.76, 0.884, -5.363], [-6.161, 3.55, -5.349], [-7.692, 0.884, -5.364], [-3.077, 3.558, -5.323], [-4.621, 0.89, -5.333], [-10.762, 4.438, -4.733], [-12.297, 1.774, -4.727], [-7.694, 4.439, -4.729], [-9.227, 1.774, -4.736], [-4.62, 4.44, -4.719], [-6.159, 1.774, -4.724], [-1.531, 4.439, -4.722], [-3.074, 1.775, -4.721], [-10.765, 4.44, -2.836], [-12.303, 1.776, -2.836], [-7.69, 4.44, -2.836], [-9.227, 1.776, -2.836], [-4.614, 4.44, -2.836], [-6.152, 1.776, -2.836], [-1.538, 4.44, -2.836], [-3.076, 1.776, -2.836], [-9.227, 5.327, -2.205], [-10.765, 2.664, -2.205], [-6.152, 5.327, -2.205], [-7.69, 2.664, -2.205], [-3.076, 5.327, -2.205], [-4.614, 2.664, -2.205], [0.0, 0.0, -2.205], [-1.538, 2.664, -2.205], [-9.227, 5.327, -0.312], [-10.765, 2.664, -0.312], [-6.152, 5.327, -0.312], [-7.69, 2.664, -0.312], [-3.076, 5.327, -0.312], [-4.614, 2.664, -0.312], [0.0, 0.0, -0.312], [-1.538, 2.664, -0.312], [-10.765, 4.44, 0.312], [-12.303, 1.776, 0.312], [-7.69, 4.44, 0.312], [-9.227, 1.776, 0.312], [-4.614, 4.44, 0.312], [-6.152, 1.776, 0.312], [-1.538, 4.44, 0.312], [-3.076, 1.776, 0.312], [-10.765, 4.44, 2.199], [-12.303, 1.776, 2.199], [-7.69, 4.44, 2.199], [-9.227, 1.776, 2.199], [-4.614, 4.44, 2.199], [-6.152, 1.776, 2.199], [-1.538, 4.44, 2.199], [-3.076, 1.776, 2.199], [-12.303, 3.552, 2.83], [-1.538, 0.888, 2.83], [-9.227, 3.552, 2.83], [-10.765, 0.888, 2.83], [-6.152, 3.552, 2.83], [-7.69, 0.888, 2.83], [-3.076, 3.552, 2.83], [-4.614, 0.888, 2.83], [-12.318, 3.551, 4.729], [-1.547, 0.88, 4.742], [-9.228, 3.558, 4.736], [-10.767, 0.901, 4.741], [-6.135, 3.553, 4.725], [-7.687, 0.903, 4.738], [-3.074, 3.544, 4.75], [-4.602, 0.882, 4.739], [-10.789, 4.445, 5.303], [-12.33, 1.776, 5.34], [-7.666, 4.446, 5.296], [-9.228, 1.786, 5.336], [-4.598, 4.438, 5.371], [-6.124, 1.778, 5.333], [-1.55, 4.436, 5.379], [-3.074, 1.771, 5.386], [-7.651, 4.453, 7.171], [-10.803, 4.451, 7.182], [-6.108, 1.773, 7.227], [-0.044, 1.77, 7.237], [-4.6, 4.438, 7.282], [-1.546, 4.436, 7.296], [-3.074, 1.769, 7.306], [-9.228, 1.787, 7.327], [-9.224, 5.223, 7.738], [-7.578, 2.717, 7.773], [-10.878, 2.712, 7.78], [-6.124, 5.335, 7.88], [-0.024, 0.01, 7.902], [-4.593, 2.672, 7.928], [-1.556, 2.668, 7.944], [-3.076, 5.322, 7.969], [-9.226, 1.759, 9.392], [-9.223, 5.301, 9.61], [-7.683, 2.681, 9.68], [-10.774, 2.672, 9.69], [-6.177, 5.329, 9.765], [-12.277, 0.005, 9.802], [-4.636, 2.655, 9.851], [-1.519, 2.65, 9.876], [-3.08, 5.317, 9.898], [-10.703, 4.457, 10.387], [-6.192, 1.763, 10.386], [-7.733, 4.467, 10.401], [-12.261, 1.77, 10.452], [-3.085, 1.782, 10.478], [-4.673, 4.443, 10.558], [-1.494, 4.443, 10.562], [-9.242, 2.321, 12.2], [-6.5, 1.823, 12.223], [-11.945, 1.862, 12.3], [-3.122, 1.884, 12.365], [-11.734, 4.598, 13.299], [-3.116, 4.593, 13.38], [-6.836, 4.612, 13.407], [-6.768, 1.919, 13.478], [-11.564, 1.878, 13.55], [-3.129, 1.935, 13.632], [-9.278, 3.986, 14.109], [-9.28, 4.646, 15.23], [-1.04, 4.57, 15.203], [-4.916, 4.586, 15.21], [-1.404, 1.915, 15.735], [-9.741, 1.88, 15.688], [-5.411, 1.928, 15.754], [-5.872, 4.591, 16.09], [-1.919, 4.58, 16.15], [-11.558, 1.916, 17.398], [-3.295, 1.925, 17.449], [-7.439, 1.936, 17.329], [-7.897, 4.598, 17.783], [-12.107, 4.581, 17.967], [-3.786, 4.592, 17.943], [-0.138, 1.923, 18.358], [-4.216, 1.93, 18.356], [-8.367, 1.933, 18.232], [-9.869, 4.587, 19.525], [-1.662, 4.586, 19.646], [-5.794, 4.595, 19.581], [-6.216, 1.928, 20.019], [-10.236, 1.924, 19.961], [-2.123, 1.932, 20.069], [-10.777, 4.591, 20.472], [-2.628, 4.601, 20.541], [-6.702, 4.587, 20.499]]}, "structure_relaxed_in_r2scan": {"lattice_angstrom": [[0.0, 5.327, 0.0], [-12.303, 0.0, 0.0], [2.185, -0.953, 37.599]], "species": ["C", "C", "La", "La", "La", "C", "C", "C", "C", "C", "C", "La", "La", "La", "La", "C", "C", "C", "C", "C", "C", "C", "C", "C", "C", "Si", "Si", "Si", "Si", "Si", "Si", "Si", "Si", "C", "C", "C", "C", "C", "C", "C", "C", "Si", "Si", "Si", "Si", "Si", "Si", "Si", "Si", "C", "C", "C", "C", "C", "C", "C", "C", "Si", "Si", "Si", "Si", "Si", "Si", "Si", "Si", "C", "C", "C", "C", "C", "C", "C", "C", "Si", "Si", "Si", "Si", "Si", "Si", "Si", "Si", "C", "C", "C", "C", "C", "C", "C", "C", "Si", "Si", "Si", "Si", "Si", "Si", "Si", "Si", "C", "C", "C", "C", "C", "C", "C", "C", "Si", "Si", "Si", "Si", "Si", "Si", "Si", "Si", "C", "C", "C", "C", "C", "C", "C", "C", "Si", "Si", "Si", "Si", "Si", "Si", "Si", "Si", "C", "C", "C", "C", "C", "C", "C", "C", "Si", "Si", "Si", "Si", "Si", "Si", "Si", "Si", "Si", "C", "C", "C", "C", "C", "C", "C", "C", "Si", "Si", "Si", "Si", "Si", "Si", "Si", "La", "C", "C", "C", "La", "La", "La", "C", "C", "C", "C", "C", "C", "C", "La", "La", "La", "C", "C", "C", "C", "C", "La", "La", "La", "C", "C", "C", "C", "C", "C", "La", "La", "La", "C", "C", "C"], "cartesian_positions_angstrom": [[-10.396, 2.85, -15.674], [-6.219, 2.857, -15.592], [-2.531, 0.276, -15.485], [-10.734, 0.206, -15.304], [-6.752, 0.203, -15.262], [-7.186, 2.854, -14.701], [-11.158, 2.901, -14.623], [-2.673, 2.689, -14.484], [-2.576, 3.713, -13.662], [-9.266, 0.065, -13.091], [-5.332, 0.332, -12.907], [-5.088, 2.998, -12.963], [-8.949, 2.728, -12.934], [-0.119, 3.422, -12.398], [-2.515, 0.687, -12.398], [-9.243, 0.042, -11.825], [-5.802, 0.172, -11.74], [-7.686, 2.674, -10.458], [-6.13, 0.027, -10.388], [-10.773, 2.657, -10.469], [-9.237, 0.014, -10.413], [-0.061, 5.286, -10.468], [-1.566, 2.614, -10.401], [-4.608, 2.67, -10.37], [-3.097, 0.015, -10.23], [-7.685, 4.39, -9.808], [-12.316, 1.717, -9.821], [-10.839, 4.407, -9.814], [-6.156, 1.866, -9.774], [-9.237, 1.851, -9.798], [-1.569, 4.399, -9.751], [-4.56, 4.398, -9.722], [-3.103, 1.806, -9.694], [-7.691, 4.453, -7.908], [-10.772, 4.443, -7.905], [-9.234, 1.776, -7.896], [-6.163, 1.777, -7.87], [-12.304, 1.764, -7.892], [-4.632, 4.44, -7.834], [-1.538, 4.426, -7.846], [-3.082, 1.787, -7.812], [-9.234, 3.555, -7.276], [-7.697, 0.895, -7.263], [-10.774, 0.888, -7.268], [-6.163, 3.552, -7.241], [-12.304, 3.538, -7.258], [-1.536, 0.884, -7.244], [-4.624, 0.893, -7.231], [-3.081, 3.556, -7.213], [-12.299, 3.547, -5.351], [-1.536, 0.887, -5.341], [-9.229, 3.553, -5.366], [-10.765, 0.885, -5.358], [-6.163, 3.552, -5.342], [-7.696, 0.886, -5.355], [-3.08, 3.558, -5.324], [-4.622, 0.891, -5.334], [-10.766, 4.438, -4.737], [-12.302, 1.773, -4.732], [-7.696, 4.441, -4.732], [-9.231, 1.775, -4.738], [-4.621, 4.443, -4.724], [-6.159, 1.776, -4.729], [-1.535, 4.44, -4.728], [-3.077, 1.776, -4.727], [-10.765, 4.44, -2.836], [-12.303, 1.776, -2.836], [-7.69, 4.44, -2.836], [-9.227, 1.776, -2.836], [-4.614, 4.44, -2.836], [-6.152, 1.776, -2.836], [-1.538, 4.44, -2.836], [-3.076, 1.776, -2.836], [-9.227, 5.327, -2.205], [-10.765, 2.664, -2.205], [-6.152, 5.327, -2.205], [-7.69, 2.664, -2.205], [-3.076, 5.327, -2.205], [-4.614, 2.664, -2.205], [0.0, 0.0, -2.205], [-1.538, 2.664, -2.205], [-9.227, 5.327, -0.312], [-10.765, 2.664, -0.312], [-6.152, 5.327, -0.312], [-7.69, 2.664, -0.312], [-3.076, 5.327, -0.312], [-4.614, 2.664, -0.312], [0.0, 0.0, -0.312], [-1.538, 2.664, -0.312], [-10.765, 4.44, 0.312], [-12.303, 1.776, 0.312], [-7.69, 4.44, 0.312], [-9.227, 1.776, 0.312], [-4.614, 4.44, 0.312], [-6.152, 1.776, 0.312], [-1.538, 4.44, 0.312], [-3.076, 1.776, 0.312], [-10.765, 4.44, 2.199], [-12.303, 1.776, 2.199], [-7.69, 4.44, 2.199], [-9.227, 1.776, 2.199], [-4.614, 4.44, 2.199], [-6.152, 1.776, 2.199], [-1.538, 4.44, 2.199], [-3.076, 1.776, 2.199], [-12.303, 3.552, 2.83], [-1.538, 0.888, 2.83], [-9.227, 3.552, 2.83], [-10.765, 0.888, 2.83], [-6.152, 3.552, 2.83], [-7.69, 0.888, 2.83], [-3.076, 3.552, 2.83], [-4.614, 0.888, 2.83], [-12.316, 3.552, 4.723], [-1.545, 0.881, 4.735], [-9.228, 3.558, 4.725], [-10.768, 0.898, 4.73], [-6.136, 3.555, 4.718], [-7.687, 0.901, 4.725], [-3.073, 3.546, 4.739], [-4.601, 0.884, 4.731], [-10.784, 4.443, 5.314], [-12.325, 1.777, 5.344], [-7.67, 4.446, 5.303], [-9.229, 1.784, 5.33], [-4.598, 4.439, 5.372], [-6.126, 1.779, 5.333], [-1.548, 4.436, 5.381], [-3.072, 1.775, 5.385], [-7.659, 4.456, 7.169], [-10.794, 4.451, 7.187], [-6.113, 1.778, 7.211], [-0.034, 1.775, 7.228], [-4.599, 4.44, 7.268], [-1.545, 4.435, 7.284], [-3.07, 1.774, 7.289], [-9.229, 1.788, 7.278], [-9.224, 5.243, 7.762], [-7.595, 2.712, 7.77], [-10.861, 2.706, 7.798], [-6.126, 5.34, 7.878], [-0.022, 0.014, 7.904], [-4.593, 2.673, 7.926], [-1.547, 2.666, 7.952], [-3.073, 5.329, 7.968], [-9.219, 1.774, 9.462], [-9.215, 5.315, 9.637], [-7.672, 2.702, 9.644], [-10.774, 2.682, 9.691], [-6.165, 5.349, 9.754], [-12.278, 0.018, 9.785], [-4.626, 2.67, 9.831], [-1.512, 2.656, 9.871], [-3.073, 5.333, 9.875], [-10.72, 4.471, 10.412], [-6.19, 1.784, 10.374], [-7.702, 4.478, 10.42], [-12.259, 1.764, 10.481], [-3.081, 1.789, 10.485], [-4.663, 4.458, 10.575], [-1.491, 4.453, 10.594], [-9.202, 2.395, 12.247], [-6.547, 1.879, 12.182], [-11.902, 1.804, 12.328], [-3.106, 1.898, 12.369], [-11.802, 4.544, 13.371], [-3.165, 4.582, 13.416], [-6.817, 4.602, 13.473], [-6.416, 1.928, 13.464], [-11.471, 1.842, 13.575], [-3.094, 1.915, 13.64], [-9.288, 4.146, 14.18], [-9.286, 4.553, 15.418], [-1.117, 4.552, 15.269], [-4.883, 4.593, 15.313], [-1.488, 1.89, 15.789], [-9.857, 1.838, 15.719], [-5.419, 1.922, 15.787], [-5.862, 4.579, 16.169], [-1.935, 4.557, 16.271], [-11.611, 1.9, 17.519], [-3.282, 1.901, 17.601], [-7.452, 1.911, 17.367], [-7.918, 4.567, 17.817], [-12.173, 4.558, 18.077], [-3.825, 4.572, 18.008], [-0.168, 1.894, 18.504], [-4.194, 1.912, 18.506], [-8.364, 1.91, 18.277], [-9.836, 4.584, 19.593], [-1.705, 4.559, 19.775], [-5.841, 4.565, 19.671], [-6.231, 1.903, 20.216], [-10.17, 1.919, 20.034], [-2.138, 1.901, 20.266], [-10.75, 4.592, 20.528], [-2.667, 4.556, 20.66], [-6.728, 4.567, 20.602]]}}, {"contact_face": "(112)", "contact_strains_percent": [6.9, -4.7], "area_angstrom2": 49.2, "formula": "C80La16Si54", "electron_barrier_eV": 1.82, "hole_barrier_eV": 1.32, "interface_energy_J_per_m2": 1.73, "rough_electron_barrier_at_the_opposite_face_eV": 1.62, "k_mesh": [6, 4, 1], "largest_force_eV_per_angstrom": 0.087, "relaxation_settled": true, "thickest_mixed_layer_angstrom": 0.0, "contact_atoms": 42, "contact_atoms_over_3.6_angstrom_from_the_semiconductors": 30, "structure_from_the_learned_potential": {"lattice_angstrom": [[0.0, 5.327, 0.0], [-9.227, 0.0, 0.0], [-2.411, -1.116, 38.582]], "species": ["La", "C", "La", "C", "C", "C", "C", "La", "La", "La", "C", "C", "C", "C", "C", "C", "C", "Si", "Si", "Si", "Si", "Si", "Si", "C", "C", "C", "C", "C", "C", "Si", "Si", "Si", "Si", "Si", "Si", "C", "C", "C", "C", "C", "C", "Si", "Si", "Si", "Si", "Si", "Si", "C", "C", "C", "C", "C", "C", "Si", "Si", "Si", "Si", "Si", "Si", "C", "C", "C", "C", "C", "C", "Si", "Si", "Si", "Si", "Si", "Si", "C", "C", "C", "C", "C", "C", "Si", "Si", "Si", "Si", "Si", "Si", "C", "C", "C", "C", "C", "C", "Si", "Si", "Si", "Si", "Si", "Si", "C", "C", "C", "C", "C", "C", "Si", "Si", "Si", "Si", "Si", "Si", "Si", "C", "C", "C", "C", "C", "C", "Si", "Si", "Si", "Si", "Si", "C", "La", "C", "La", "La", "C", "C", "C", "C", "C", "La", "La", "C", "C", "C", "La", "La", "C", "C", "C", "C", "La", "La", "C", "C", "C", "C", "La", "La", "C", "C"], "cartesian_positions_angstrom": [[-3.865, 3.02, -15.145], [-8.359, 0.521, -15.13], [-8.884, 3.2, -14.912], [-0.23, 0.493, -14.413], [-4.528, 0.108, -14.334], [-5.048, 1.072, -13.632], [-2.265, 3.09, -13.001], [-2.211, 0.402, -12.722], [-7.646, 0.811, -12.429], [-5.359, 3.585, -12.351], [-1.801, 2.924, -11.822], [-0.019, 0.003, -10.483], [-7.641, 2.62, -10.479], [-1.558, 2.69, -10.45], [-6.149, 5.276, -10.398], [-3.095, 0.003, -10.34], [-4.606, 2.679, -10.283], [-9.189, 1.76, -9.841], [-7.704, 4.385, -9.836], [-6.123, 1.736, -9.778], [-1.536, 4.512, -9.758], [-3.14, 1.757, -9.74], [-4.597, 4.461, -9.683], [-0.005, 1.779, -7.928], [-7.701, 4.426, -7.912], [-1.531, 4.437, -7.872], [-6.159, 1.765, -7.871], [-3.063, 1.782, -7.853], [-4.619, 4.447, -7.812], [-7.696, 0.874, -7.275], [-9.224, 3.545, -7.262], [-1.529, 0.889, -7.251], [-6.166, 3.545, -7.248], [-3.071, 3.556, -7.228], [-4.615, 0.899, -7.221], [-9.226, 3.546, -5.359], [-1.532, 0.887, -5.353], [-6.157, 3.549, -5.349], [-7.696, 0.883, -5.366], [-3.072, 3.554, -5.338], [-4.612, 0.895, -5.334], [-7.692, 4.438, -4.732], [-9.225, 1.774, -4.73], [-4.617, 4.44, -4.728], [-6.158, 1.774, -4.73], [-1.533, 4.438, -4.728], [-3.071, 1.777, -4.724], [-7.69, 4.44, -2.836], [-9.227, 1.776, -2.836], [-4.614, 4.44, -2.836], [-6.152, 1.776, -2.836], [-1.538, 4.44, -2.836], [-3.076, 1.776, -2.836], [-6.152, 5.327, -2.205], [-7.69, 2.664, -2.205], [-3.076, 5.327, -2.205], [-4.614, 2.664, -2.205], [0.0, 0.0, -2.205], [-1.538, 2.664, -2.205], [-6.152, 5.327, -0.312], [-7.69, 2.664, -0.312], [-3.076, 5.327, -0.312], [-4.614, 2.664, -0.312], [0.0, 0.0, -0.312], [-1.538, 2.664, -0.312], [-7.69, 4.44, 0.312], [-9.227, 1.776, 0.312], [-4.614, 4.44, 0.312], [-6.152, 1.776, 0.312], [-1.538, 4.44, 0.312], [-3.076, 1.776, 0.312], [-7.69, 4.44, 2.199], [-9.227, 1.776, 2.199], [-4.614, 4.44, 2.199], [-6.152, 1.776, 2.199], [-1.538, 4.44, 2.199], [-3.076, 1.776, 2.199], [-9.227, 3.552, 2.83], [-1.538, 0.888, 2.83], [-6.152, 3.552, 2.83], [-7.69, 0.888, 2.83], [-3.076, 3.552, 2.83], [-4.614, 0.888, 2.83], [-9.228, 3.554, 4.747], [-1.536, 0.896, 4.749], [-6.144, 3.55, 4.731], [-7.69, 0.899, 4.748], [-3.081, 3.548, 4.732], [-4.612, 0.879, 4.733], [-7.674, 4.443, 5.319], [-9.228, 1.782, 5.352], [-4.611, 4.436, 5.364], [-6.134, 1.776, 5.345], [-1.555, 4.442, 5.325], [-3.09, 1.774, 5.348], [-7.659, 4.449, 7.201], [-1.571, 4.448, 7.212], [-3.104, 1.768, 7.252], [-6.118, 1.771, 7.247], [-4.61, 4.438, 7.273], [-9.23, 1.781, 7.36], [-9.227, 5.227, 7.788], [-7.595, 2.709, 7.807], [-1.636, 2.708, 7.82], [-6.132, 5.329, 7.904], [-3.094, 0.007, 7.924], [-4.608, 2.677, 7.932], [-9.227, 1.756, 9.48], [-0.004, 5.291, 9.673], [-7.674, 2.679, 9.723], [-1.552, 2.675, 9.747], [-6.16, 5.319, 9.797], [-3.072, 5.327, 9.829], [-4.606, 2.658, 9.864], [-6.166, 1.762, 10.39], [-7.722, 4.461, 10.456], [-1.504, 4.457, 10.469], [-3.055, 1.768, 10.47], [-4.623, 4.451, 10.579], [-6.402, 1.842, 12.229], [-9.235, 2.241, 12.332], [-2.791, 1.856, 12.326], [-6.662, 4.619, 13.456], [-2.713, 4.596, 13.442], [-6.559, 1.953, 13.492], [-2.409, 1.904, 13.573], [-9.252, 4.033, 14.084], [-0.154, 4.939, 15.004], [-4.572, 4.63, 15.206], [-0.811, 2.027, 15.739], [-5.103, 1.983, 15.72], [-5.633, 4.659, 15.991], [-7.278, 2.036, 17.194], [-2.747, 2.013, 17.342], [-3.42, 4.681, 17.754], [-7.71, 4.708, 17.561], [-8.317, 2.043, 17.953], [-3.789, 2.022, 18.126], [-5.442, 4.695, 19.411], [-0.676, 4.694, 19.174], [-1.186, 2.026, 19.658], [-5.895, 2.033, 19.721], [-6.432, 4.699, 20.24], [-1.676, 4.688, 19.981], [-3.235, 2.023, 21.25], [-8.079, 2.026, 21.399], [-8.636, 4.682, 21.937], [-3.704, 4.686, 21.609], [-4.32, 2.016, 21.983], [-9.078, 2.037, 22.217]]}, "structure_relaxed_in_r2scan": {"lattice_angstrom": [[0.0, 5.327, 0.0], [-9.227, 0.0, 0.0], [-2.345, -1.066, 38.771]], "species": ["La", "C", "La", "C", "C", "C", "C", "La", "La", "La", "C", "C", "C", "C", "C", "C", "C", "Si", "Si", "Si", "Si", "Si", "Si", "C", "C", "C", "C", "C", "C", "Si", "Si", "Si", "Si", "Si", "Si", "C", "C", "C", "C", "C", "C", "Si", "Si", "Si", "Si", "Si", "Si", "C", "C", "C", "C", "C", "C", "Si", "Si", "Si", "Si", "Si", "Si", "C", "C", "C", "C", "C", "C", "Si", "Si", "Si", "Si", "Si", "Si", "C", "C", "C", "C", "C", "C", "Si", "Si", "Si", "Si", "Si", "Si", "C", "C", "C", "C", "C", "C", "Si", "Si", "Si", "Si", "Si", "Si", "C", "C", "C", "C", "C", "C", "Si", "Si", "Si", "Si", "Si", "Si", "Si", "C", "C", "C", "C", "C", "C", "Si", "Si", "Si", "Si", "Si", "C", "La", "C", "La", "La", "C", "C", "C", "C", "C", "La", "La", "C", "C", "C", "La", "La", "C", "C", "C", "C", "La", "La", "C", "C", "C", "C", "La", "La", "C", "C"], "cartesian_positions_angstrom": [[-3.973, 3.066, -15.15], [-8.387, 0.465, -15.13], [-8.964, 3.142, -15.067], [-0.284, 0.452, -14.464], [-4.632, 0.109, -14.379], [-5.075, 1.121, -13.677], [-2.246, 3.068, -12.992], [-2.306, 0.395, -12.807], [-7.644, 0.834, -12.366], [-5.271, 3.557, -12.332], [-1.811, 2.906, -11.803], [-0.01, 0.009, -10.479], [-7.64, 2.635, -10.496], [-1.552, 2.699, -10.432], [-6.141, 5.283, -10.42], [-3.089, 0.003, -10.365], [-4.593, 2.675, -10.274], [-9.188, 1.765, -9.829], [-7.696, 4.394, -9.819], [-6.117, 1.742, -9.764], [-1.532, 4.522, -9.765], [-3.125, 1.748, -9.737], [-4.583, 4.469, -9.679], [0.0, 1.785, -7.922], [-7.696, 4.429, -7.904], [-1.528, 4.438, -7.877], [-6.156, 1.767, -7.867], [-3.057, 1.781, -7.854], [-4.614, 4.45, -7.819], [-7.694, 0.879, -7.264], [-9.222, 3.551, -7.255], [-1.526, 0.889, -7.247], [-6.161, 3.549, -7.242], [-3.066, 3.555, -7.229], [-4.61, 0.898, -7.219], [-9.225, 3.546, -5.357], [-1.53, 0.887, -5.352], [-6.156, 3.551, -5.348], [-7.694, 0.884, -5.362], [-3.071, 3.555, -5.341], [-4.612, 0.896, -5.335], [-7.692, 4.438, -4.726], [-9.224, 1.774, -4.724], [-4.614, 4.44, -4.722], [-6.156, 1.776, -4.724], [-1.532, 4.439, -4.723], [-3.07, 1.778, -4.72], [-7.69, 4.44, -2.836], [-9.227, 1.776, -2.836], [-4.614, 4.44, -2.836], [-6.152, 1.776, -2.836], [-1.538, 4.44, -2.836], [-3.076, 1.776, -2.836], [-6.152, 5.327, -2.205], [-7.69, 2.664, -2.205], [-3.076, 5.327, -2.205], [-4.614, 2.664, -2.205], [0.0, 0.0, -2.205], [-1.538, 2.664, -2.205], [-6.152, 5.327, -0.312], [-7.69, 2.664, -0.312], [-3.076, 5.327, -0.312], [-4.614, 2.664, -0.312], [0.0, 0.0, -0.312], [-1.538, 2.664, -0.312], [-7.69, 4.44, 0.312], [-9.227, 1.776, 0.312], [-4.614, 4.44, 0.312], [-6.152, 1.776, 0.312], [-1.538, 4.44, 0.312], [-3.076, 1.776, 0.312], [-7.69, 4.44, 2.199], [-9.227, 1.776, 2.199], [-4.614, 4.44, 2.199], [-6.152, 1.776, 2.199], [-1.538, 4.44, 2.199], [-3.076, 1.776, 2.199], [-9.227, 3.552, 2.83], [-1.538, 0.888, 2.83], [-6.152, 3.552, 2.83], [-7.69, 0.888, 2.83], [-3.076, 3.552, 2.83], [-4.614, 0.888, 2.83], [-9.227, 3.56, 4.72], [-1.541, 0.894, 4.722], [-6.146, 3.552, 4.726], [-7.685, 0.895, 4.722], [-3.078, 3.551, 4.726], [-4.612, 0.884, 4.728], [-7.683, 4.446, 5.337], [-9.228, 1.783, 5.336], [-4.611, 4.438, 5.363], [-6.144, 1.777, 5.353], [-1.544, 4.446, 5.34], [-3.08, 1.776, 5.354], [-7.678, 4.451, 7.217], [-1.548, 4.45, 7.224], [-3.083, 1.778, 7.25], [-6.139, 1.778, 7.249], [-4.609, 4.438, 7.265], [-9.228, 1.787, 7.219], [-9.226, 5.323, 7.826], [-7.682, 2.68, 7.829], [-1.546, 2.68, 7.84], [-6.145, 5.326, 7.892], [-3.078, 0.006, 7.903], [-4.608, 2.671, 7.909], [-9.223, 1.776, 10.218], [0.002, 5.318, 9.701], [-7.676, 2.692, 9.71], [-1.551, 2.692, 9.73], [-6.146, 5.336, 9.798], [-3.072, 5.348, 9.818], [-4.606, 2.675, 9.849], [-6.18, 1.788, 10.352], [-7.715, 4.461, 10.448], [-1.506, 4.464, 10.454], [-3.043, 1.794, 10.407], [-4.609, 4.465, 10.568], [-6.353, 1.83, 12.22], [-9.092, 1.682, 13.02], [-2.778, 1.862, 12.314], [-6.538, 4.509, 13.431], [-2.697, 4.546, 13.495], [-6.218, 1.868, 13.486], [-2.547, 1.908, 13.572], [-9.132, 3.99, 14.328], [-0.203, 5.05, 15.035], [-4.538, 4.572, 15.331], [-0.914, 2.033, 15.913], [-5.167, 1.936, 15.81], [-5.636, 4.62, 16.06], [-7.306, 2.016, 17.309], [-2.834, 2.005, 17.528], [-3.519, 4.669, 17.891], [-7.779, 4.693, 17.485], [-8.381, 2.037, 18.017], [-3.864, 2.011, 18.33], [-5.547, 4.689, 19.462], [-0.749, 4.69, 19.246], [-1.24, 2.029, 19.804], [-5.954, 2.03, 19.843], [-6.555, 4.7, 20.263], [-1.7, 4.69, 20.109], [-3.278, 2.03, 21.393], [-8.099, 2.042, 21.526], [-8.613, 4.714, 22.146], [-3.764, 4.693, 21.665], [-4.399, 2.021, 22.096], [-9.15, 2.064, 22.276]]}}], "notes_on_the_results": {"notes": ["the search could add or remove atoms at the chemical potentials given, as if from a reservoir, and the interface energy includes what that gained; had the two crystals been their only source, with pure elements left over, the same cells would give 1.97 J/m², or less if those elements reacted in turn"]}, "run_times": ["structure search with the learned potential PET-MAD, 4 runs (98 to 220 atoms): 544 to 1,241 s each on 16 vCPUs (AMD EPYC).", "r²SCAN relaxation in our DFT code, 3 runs (150 to 220 atoms): 310 to 1,023 s each on 16 vCPUs (AMD EPYC, Intel Xeon).", "r²SCAN single point in our DFT code (220 atoms): 535 s on 16 vCPUs (AMD EPYC).", "r²SCAN single point in our DFT code, 2 runs (150 to 198 atoms): 159 to 168 s each on 16 vCPUs (AMD EPYC, Intel Xeon)."]}